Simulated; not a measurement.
{"formula": "ZnFeTi(PO4)3", "space_group": "R3c", "property": "band gap and magnetic moments under pressure", "method": {"name": "r²SCAN+U (U = 2.5 eV on Fe and 1.4 eV on Ti), from cells of slightly less and more volume with the shape and atoms relaxed, at 0 K", "program": "dft", "known_error": "In our tests of r²SCAN on nine mostly stiff crystals without moments, the gap's dE/d ln V was on average 1.0 eV from the measured one and its dE/dP 7 meV per GPa, though a soft crystal's error per GPa can be many times that, and those tests say nothing of a magnet's slopes."}, "notes": ["The remaining notes are on the crystal's structure and ground state.", "In our tests on oxides, the gap in r²SCAN with a U missed measured ones by 0.5 eV on average, and was about as often too wide as too narrow.", "r²SCAN+U can choose the wrong magnetic order, or give one to a crystal that really has none."], "structure": {"cell": {"a": 8.553, "c": 20.529}, "sites": [["Zn", "6a", 0, 0, -0.0002], ["Fe", "6a", 0, 0, 0.1417], ["Ti", "6a", 0, 0, 0.3533], ["P", "18b", 0.0386, 0.3708, 0.4131], ["O", "18b", 0.0029, 0.1912, 0.8076], ["O", "18b", 0.0179, 0.1811, 0.4222], ["O", "18b", 0.1437, 0.4635, 0.3527], ["O", "18b", 0.1664, 0.4828, 0.7396]], "relaxed_in": "r²SCAN+U (U = 2.5 eV on Fe and 1.4 eV on Ti)", "starting_structure": "a calculated one from the Materials Project"}, "values": {"gap_slope_with_pressure_meV_per_GPa": 27.4, "gap_slope_with_log_volume_eV": -3.98, "least_direct_gap_slope_with_log_volume_eV": -3.98, "log_moment_slope_with_log_volume": 0.02, "hydrostatic_bulk_modulus_GPa": 145}, "ground_state": {"method": "r²SCAN+U", "program": "dft", "energy_above_hull_meV_per_atom": 9, "band_gap_eV": 3.0, "magnetic_order": "antiferromagnetic"}, "notes_on_the_results": {"notes": ["With 2% less and more volume (steps of 0.02 in ln V), and the shape and atoms relaxed, in the same magnetic order, the pressure changes by +3.05 and −2.77 GPa, which is a bulk modulus of 145 GPa. Each 1% of volume changes a by 0.28% and c by 0.44%.", "The r²SCAN+U gap changes by +79 meV when squeezed and by −80 meV when stretched, so dE/d ln V is −3.98 eV and dE/dP is 27.4 meV per GPa.", "The gap stays direct, so the least direct gap has nearly the same slope.", "The integral of the spin density's size, which is 0.27 μB per atom, changes by −0.04% when squeezed and by +0.03% when stretched, so d ln m/d ln V is 0.02."]}, "run_times": {"this_property": ["r²SCAN+U relaxation in a fixed cell, 5 runs (36 atoms, 108 k-points, spin-polarised): from 66 s (2 steps) to 3.5 min (6 steps) on 16 vCPUs (Intel Xeon), summing to 11 min.", "r²SCAN+U single point with band energies, 3 runs (36 atoms, 108 k-points, bands at 30 k-points, spin-polarised): 60 to 63 s each on 16 vCPUs (Intel Xeon), summing to 3.1 min.", "Together these used 3.7 vCPU-hours."]}}